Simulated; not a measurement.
{"formula": "Tm2OS2", "space_group": "P2_1/c", "property": "lattice thermal conductivity", "of": {"temperature_K": 300}, "method": {"name": "the phonons' Boltzmann equation with three-phonon, four-phonon and isotope scattering, and wave-like tunnelling between branches, on forces from r²SCAN", "program": "Our DFT code, phono3py 4.13 and FourPhonon 1.3, with our own scripts for the force constants", "known_error": "In our test of r²SCAN near 300 K on 44 crystals that are bonded in three dimensions, it lay typically 13% above single crystals' measured values and 50% above polycrystals', and one in ten was off by a factor of 2."}, "notes": ["The crystal is taken as perfectly ordered, and any mixing of its elements on one kind of site, as in a solid solution, would usually lower the conductivity, and greatly if their masses differ widely.", "The conductivity is a mean over directions, for the perfect lattice as it is at 0 K, whether or not that survives to this temperature.", "The force constants were fitted to the forces in 70 randomly displaced supercells, with Born charges found by perturbation theory in our DFT code with r²SCAN.", "The strongest bonds set the cubic forces' share, which says little of a loosely held atom.", "The carriers' medians are weighted by the heat that each mode carries, and that of the free path needn't be the product of the other two. These medians follow whichever modes still carry the heat, so more scattering can raise them.", "Branches are counted from the lowest at each wavevector.", "The phonons' mesh has 343 wavevectors, and a listed mode's share of the heat is that of all its equivalent wavevectors together. The modes nearest Γ also stand for the longer waves that the mesh misses, so their shares, and those of the lowest frequencies, depend on the mesh.", "Tunnelling between branches is in the conductivity, and is left out of the shares of the heat and of the medians.", "The 4f levels of Tm, which scatter phonons and hold heat in a real crystal, are left out.", "An element's sites are numbered in the order in which the structure lists them.", "Wavevectors q are in the reciprocal axes of the conventional cell.", "Our tests of these vibrations against measurement had no crystal with a partly filled 4f shell in the core.", "The remaining notes are on the crystal's structure and ground state.", "Tm is calculated as trivalent, with its 4f electrons held in the core, so their moment and levels are left out. Its PAW file is pslibrary's, regenerated with an added f projector that was set by agreement with VASP.", "Tm's empty 4f level may really lie below the conduction band, and narrow the gap.", "The gap in r²SCAN is usually too narrow, unless a real 4f level lies inside it."], "values": {"conductivity_W_per_m_K": 3.8, "conductivity_by_axis_W_per_m_K": {"a": 3.4, "b": 4.3, "c": 3.8}, "principal_conductivities_W_per_m_K": [3.2, 3.9, 4.3], "isotopically_pure_conductivity_W_per_m_K": 3.8, "conductivity_in_100_nm_grains_W_per_m_K": 2.5, "conductivity_by_axis_within_one_100_nm_grain_W_per_m_K": {"a": 2.2, "b": 2.8, "c": 2.6}, "frequency_below_which_heat_is_carried_in_100_nm_grains_cm-1": {"50%": 55, "90%": 161}, "percent_of_heat_by_the_lowest_three_branches_in_100_nm_grains": 59, "lattice_thermal_diffusivity_mm2_per_s": 1.9, "isochoric_heat_capacity_MJ_per_m3_K": 1.99, "heat_carriers": {"median_free_path_nm": 44, "median_speed_km_per_s": 2.2, "median_lifetime_ps": 17, "percent_of_heat_capacity_that_carries_half_the_heat": 0.69}, "frequency_below_which_heat_is_carried_cm-1": {"50%": 43, "90%": 127}, "percent_of_heat_by_frequency_cm-1": {"0 to 20": 8, "20 to 40": 33, "40 to 60": 29, "60 to 80": 7, "80 to 100": 6, "100 to 120": 5, "120 to 140": 3, "140 to 160": 2, "160 to 180": 1, "180 to 200": 1, "over 200": 5}, "percent_of_heat_by_branch": {"1": 24, "2": 24, "3": 24, "4": 2, "5": 2, "6": 1, "7 to 60": 23}, "modes_that_carry_the_most_heat": [{"branch": 3, "at": "q = (0, 1/7, 0)", "equivalent_wavevectors": 2, "frequency_cm-1": 33, "speed_km_per_s": 4.6, "lifetime_ps": 63, "percent_of_heat": 4.8}, {"branch": 3, "at": "q = (1/7, 0, 0)", "equivalent_wavevectors": 2, "frequency_cm-1": 27, "speed_km_per_s": 4.5, "lifetime_ps": 50, "percent_of_heat": 2.8}, {"branch": 3, "at": "q = (0, 1/7, 1/7)", "equivalent_wavevectors": 4, "frequency_cm-1": 48, "speed_km_per_s": 4.6, "lifetime_ps": 21, "percent_of_heat": 2.6}, {"branch": 3, "at": "q = (1/7, 1/7, 0)", "equivalent_wavevectors": 4, "frequency_cm-1": 43, "speed_km_per_s": 4.2, "lifetime_ps": 23, "percent_of_heat": 2.4}, {"branch": 1, "at": "q = (1/7, 0, 0)", "equivalent_wavevectors": 2, "frequency_cm-1": 14, "speed_km_per_s": 2.4, "lifetime_ps": 120, "percent_of_heat": 2.1}, {"branch": 3, "at": "q = (0, 0, 1/7)", "equivalent_wavevectors": 2, "frequency_cm-1": 33, "speed_km_per_s": 4.4, "lifetime_ps": 30, "percent_of_heat": 2.0}, {"branch": 2, "at": "q = (1/7, 1/7, 0)", "equivalent_wavevectors": 4, "frequency_cm-1": 24, "speed_km_per_s": 2.6, "lifetime_ps": 51, "percent_of_heat": 2.0}, {"branch": 2, "at": "q = (1/7, 0, 0)", "equivalent_wavevectors": 2, "frequency_cm-1": 17, "speed_km_per_s": 2.9, "lifetime_ps": 73, "percent_of_heat": 1.6}], "heat_capacity_weighted_anharmonic_linewidth_percent_of_frequency": 1.6, "cubic_forces_at_classical_thermal_displacements_percent_of_harmonic": 15, "four_phonon_percent_of_heat_carrying_phonons_scattering": 5, "tunnelling_percent_of_conductivity": 6}, "structure": {"cell": {"a": 8.144, "b": 6.757, "c": 6.757, "beta": 99.61}, "sites": [["Tm", "4e", 0.0748, 0.1462, 0.3248], ["Tm", "4e", 0.3605, 0.5532, 0.2502], ["O", "4e", 0.1162, 0.0869, 0.65], ["S", "4e", 0.1813, 0.6309, 0.5802], ["S", "4e", 0.4246, 0.2226, 0.4693]], "relaxed_in": "r²SCAN", "starting_structure": "a calculated one from the Materials Project"}, "ground_state": {"method": "r²SCAN", "program": "our DFT code", "energy_above_hull_meV_per_atom": 19, "magnetic_order_without_4f_moments": "none"}, "notes_on_the_results": {"notes": ["The direction of the lowest principal value lies 23° from the normal to b and c.", "The conductivity would be 5% higher without four-phonon scattering, and unchanged in the relaxation-time approximation.", "Our own correction for the longest sound waves, which phono3py's mesh samples poorly, gives 15% of the conductivity.", "The grains' walls are taken to scatter every phonon. The conductivity in grains includes 0.23 W/(m K) of tunnelling, which was calculated again with the walls' scattering added to the modes' widths. The values by axis within one grain include tunnelling.", "Tunnelling isn't calculated again for the mean values without four-phonon scattering and with one isotope of each element, but is held at 0.23 W/(m K).", "By the fitted force constants, the lowest optical mode at Γ is 66 cm⁻¹, with 88% of its kinetic energy on Tm (52% on Tm2 and 35% on Tm1) and 11% on S; and the lowest mode of the waves that double the cell, at q = (1/2, 0, 0), is 47 cm⁻¹, moving the atoms mostly along c, with 85% of its kinetic energy on Tm (70% on Tm2 and 16% on Tm1) and 14% on S (11% on S2). A mode can be low because its atoms are heavy, so these shares needn't show which atom is held most loosely.", "A separate calculation of its harmonic spectrum, by frozen waves, found no imaginary mode at its own wavevectors."]}, "run_times": {"this_property": ["Drawing of randomly displaced supercells: 2 s on 4 vCPUs (AMD EPYC).", "Our DFT code, r²SCAN single point, 70 runs: from 8 s (60 atoms, 4 k-points) to 39 s (100 atoms, 2×2×2 k-mesh) on 16 vCPUs, summing to 19 min.", "Our DFT code, r²SCAN single point, 4 runs (80 atoms, 2 k-points): 27 to 29 s each on 4 vCPUs (AMD EPYC), summing to 1.9 min.", "Our DFT code, r²SCAN DFPT permittivity and Born charges with their ground state (20 atoms, 30 k-points, 96-point k-mesh for the field's response in a reduced basis): 3.2 min on 16 vCPUs (AMD EPYC).", "phono3py and FourPhonon, phonon Boltzmann transport with three-phonon scattering and randomly sampled four-phonon processes, after a fit of force constants to given forces (20 atoms, 343 three-phonon q-points): 6.6 min on 16 vCPUs (AMD EPYC).", "Together these used 7.7 vCPU-hours."]}}